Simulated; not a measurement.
{"formula": "TiS3", "space_group": "P2_1/m", "property": "Seebeck coefficient against doping and temperature", "of": {"carriers": "holes"}, "method": {"name": "Boltzmann equation at a constant relaxation time, on HSE06's bands with spin–orbit coupling, as our own script fitted them to its levels and r²SCAN's", "program": "The DFT code and BoltzTraP2 26.3.1", "known_error": "In our tests on 16 doped crystals with gaps under 1 eV in r²SCAN, it missed 66 measured coefficients by 20 μV/K in the median, and nine in ten by under 70. Our checks add no k-points between the lines that a note describes, so a value can occasionally be off by several times what they show, above all where many bands cross near an edge, as in a supercell."}, "notes": ["Each mass is that of one parabolic band with as many holes and the same conductivity or Seebeck coefficient. Those are of the holes alone, and count the undoped crystal's own among them.", "While one sign of carrier conducts, the coefficient depends on how the relaxation time changes with energy, and not on its length. The second set of values has scattering in proportion to the density of states, which in doped crystals missed measurements by more, nearly always falling short, and sometimes had the wrong sign.", "Doping only moves the Fermi level in the static crystal's bands, which is crude at 10²¹ per cm³. Phonon drag and polarons are left out, and whether the crystal can be so doped or so heated isn't calculated."], "caution": "Some of these results are doubtful; see the notes after them.", "values": {"net_doping_per_cm3": [1e+18, 1e+19, 1e+20, 1e+21], "seebeck_coefficient_microvolt_per_K": {"300 K": [526, 328, 137, 53], "600 K": [596, 398, 204, 88], "900 K": [611, 455, 263, 119]}, "seebeck_coefficient_with_scattering_by_density_of_states_microvolt_per_K": {"300 K": [509, 313, 130, 13], "600 K": [569, 370, 172, 27], "900 K": [565, 404, 206, 51]}, "seebeck_coefficient_by_axis_microvolt_per_K": {"best conducting": {"300 K": [522, 325, 132, 76], "600 K": [579, 380, 182, 118], "900 K": [604, 419, 222, 150]}, "second": {"300 K": [536, 338, 149, 17], "600 K": [634, 436, 246, 41], "900 K": [624, 510, 318, 65]}, "third": {"300 K": [null, null, null, 48], "600 K": [null, null, null, 98], "900 K": [null, null, null, 152]}}, "conductivity_over_relaxation_time_1e18_per_ohm_m_s": {"300 K": [0.04, 0.4, 3.9, 28], "600 K": [0.038, 0.38, 3.7, 28], "900 K": [0.036, 0.34, 3.4, 28]}, "conductivity_over_relaxation_time_by_axis_1e18_per_ohm_m_s": {"best conducting": {"300 K": [0.088, 0.88, 8.4, 50], "600 K": [0.077, 0.76, 7.2, 51], "900 K": [0.064, 0.62, 5.8, 52]}, "second": {"300 K": [0.032, 0.32, 3.3, 32], "600 K": [0.035, 0.35, 3.6, 33], "900 K": [0.044, 0.4, 4.2, 31]}, "third": {"300 K": [null, null, null, 1.5], "600 K": [null, null, null, 1.3], "900 K": [null, null, null, 1.3]}}, "undoped_seebeck_coefficient_microvolt_per_K": {"600 K": 87, "900 K": 60}, "undoped_seebeck_coefficient_with_scattering_by_density_of_states_microvolt_per_K": {"600 K": 99, "900 K": 82}, "undoped_seebeck_coefficient_by_axis_microvolt_per_K": {"best conducting": {"600 K": -378, "900 K": -200}, "second": {"600 K": 696, "900 K": 478}, "third": {"600 K": -782, "900 K": -474}}, "undoped_conductivity_over_relaxation_time_1e18_per_ohm_m_s": {"600 K": 0.0002, "900 K": 0.011}, "undoped_conductivity_over_relaxation_time_by_axis_1e18_per_ohm_m_s": {"best conducting": {"600 K": 0.00032, "900 K": 0.02}, "second": {"600 K": 0.00027, "900 K": 0.014}, "third": {"600 K": 2.2e-05, "900 K": 0.0011}}, "undoped_carriers_of_each_sign_per_cm3": {"600 K": 2900000000000000.0, "900 K": 1.8e+17}, "fermi_level_below_the_valence_band_top_eV": {"300 K": [-0.1, -0.04, 0.04, 0.27], "600 K": [-0.24, -0.12, 0.01, 0.26], "900 K": [-0.41, -0.23, -0.04, 0.24]}, "conductivity_mass_in_electron_masses": {"300 K": [0.7, 0.7, 0.72, 1.0], "600 K": [0.75, 0.75, 0.77, 0.99], "900 K": [0.82, 0.82, 0.84, 1.0]}, "seebeck_mass_in_electron_masses": {"300 K": [1.3, 1.3, 1.2, 1.8], "600 K": [1.1, 1.1, 1.1, 1.6], "900 K": [1.2, 1.2, 1.2, 1.5]}, "highest_power_factor_over_relaxation_time_1e10_W_per_m_K2_s": {"300 K": 7.8, "600 K": 22, "900 K": 40}, "doping_at_that_power_factor_per_cm3": {"300 K": 1e+21, "600 K": 1e+21, "900 K": 1e+21}, "seebeck_coefficient_at_that_power_factor_microvolt_per_K": {"300 K": 53, "600 K": 88, "900 K": 119}, "with_a_coefficient_of_at_least_100_microvolt_per_K": {"highest_power_factor_over_relaxation_time_1e10_W_per_m_K2_s": {"300 K": 7.5, "600 K": 17}, "doping_at_that_power_factor_per_cm3": {"300 K": 7e+19, "600 K": 5e+20}, "seebeck_coefficient_at_that_power_factor_microvolt_per_K": {"300 K": 164, "600 K": 100}}, "gap_of_these_bands_eV": 1.08}, "structure": {"cell": {"a": 4.996, "b": 3.402, "c": 8.818, "beta": 97.44}, "sites": [["Ti", "2e", 0.2155, 0.25, 0.3476], ["S", "2e", 0.0293, 0.25, 0.822], ["S", "2e", 0.6227, 0.25, 0.8254], ["S", "2e", 0.7381, 0.25, 0.4498]], "relaxed_in": "r²SCAN+rVV10", "starting_structure": "a measured one from the Crystallography Open Database"}, "ground_state": {"method": "r²SCAN+rVV10", "program": "dft", "energy_above_hull_meV_per_atom": 0, "magnetic_order": "none"}, "notes_on_the_results": {"notes": ["The bands are r²SCAN's, corrected by a fit to HSE06's own levels at 66 k-points. Near the edges the fit misses a point that is left out of it by about 4 meV, on average.", "The bands have a gap of 1.08 eV, against a gap of 0.49 eV in r²SCAN with spin–orbit coupling.", "Within 0.3 eV of their top, the valence bands have maxima at Γ (one valley) and at Γ (one valley, 0.22 eV lower).", "The sums count the calculated bands' states within 1.2 eV of the band edges, with BoltzTraP2's limit on the Fermi function's argument (fd._FD_XMAX) set to 60. For the second set, our script finds the mean squared velocity at each energy in bins of 0.005 meV, on up to eight randomly shifted k-meshes.", "BoltzTraP2 interpolated the bands from 638 k-points that symmetry leaves distinct, and misses further points near the edges by about 1 meV. The crystal's lattice planes lie up to 8.7 Å apart, so each k-point near a band edge was put on a line of 12 across the zone, at right angles to those planes. As a check, the sums were repeated with lines of half as many, and with a Fourier series that is smoother from one line to the next, each time with other random shifts. That changes the given tables of Seebeck coefficients and conductivities by 2% or less, with a coefficient's size taken as at least 86 μV/K and at most 500. The values along an axis are null wherever it conducts under 2% as well as the best, since the fit's errors of a few meV can exceed the bands' own dispersion along it.", "The undoped crystal's own electrons and holes change the coefficient by 10 μV/K or more up to 10¹⁸ per cm³ at 900 K, and the second set's often at heavier doping and lower temperature too. Those values hang on the gap, and on giving electrons and holes the same relaxation time.", "The undoped values hang on the gap, and the coefficient above all on the assumption that electrons and holes have the same relaxation time. At 600 K they hold only for a perfect crystal, since a real one's defects can outnumber so few carriers. At 300 K so few carriers cross the gap that they aren't given.", "The values without an axis are for grains of all orientations side by side. In so low a symmetry the axes are the conductivity's principal ones, which are found anew at each doping and temperature. It can conduct under 5% as well along the third as it does at best, so the coefficient there is of little use, and a few carriers of the other sign can set it.", "The highest power factor is sought among the dopings of 10¹⁷ to 10²¹ per cm³ that give the coefficient the carriers' own sign, and leave the Fermi level within 0.5 eV of the gap. At 300, 600 and 900 K it is still rising at one of those limits. At 300 and 600 K its coefficient is under 100 μV/K in size, so the carriers' own conduction of heat would leave a poor thermoelectric.", "The remaining notes are on the crystal's structure and ground state.", "Learned potentials relaxed some other structures of this formula and put them higher, and DFT didn't calculate them, so one may still be lower.", "In r²SCAN+rVV10, a gap as narrow as this crystal's is often half the real one, or less."]}, "run_times": {"this_property": ["r²SCAN single point, 2 runs (8 atoms): 7 s (72 k-points) and 28 s (288 k-points) on 4 vCPUs (Intel Xeon).", "r²SCAN single point with band energies (8 atoms, 150 k-points, bands at 244 k-points): 8 s on 16 vCPUs (AMD EPYC).", "r²SCAN single point with band energies, 2 runs (8 atoms, 150 k-points): 9 s (bands at 11 k-points) and 10 s (bands at 22 k-points) on 4 vCPUs.", "r²SCAN+SOC single point with band energies, 7 runs (8 atoms, 126 k-points): from 13 s (bands at 18 k-points) to 52 s (bands at 200 k-points) on 16 vCPUs, summing to 4.3 min.", "Gaussian-process model of a hybrid's correction to the bands, 3 runs: 2 to 3 s each on 4 vCPUs (AMD EPYC), summing to 7 s.", "HSE06+SOC single point with band energies, 2 runs (8 atoms, 40 k-points, light settings): 4.5 min (bands at 20 k-points) and 9.0 min (bands at 28 k-points) on 16 vCPUs.", "BoltzTraP2, band interpolation and Boltzmann transport, 3 runs (8 atoms, 9 bands): from 12 s to 17 s (both of those: 638 irreducible k-points) on 4 vCPUs (Intel Xeon), summing to 43 s.", "BoltzTraP2, band interpolation and search for valleys (8 atoms, 9 bands, 413 irreducible k-points): 5 s on 4 vCPUs (Intel Xeon).", "Together these used 4.9 vCPU-hours."]}}